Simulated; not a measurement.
{"formula": "LaRh6Sb4", "space_group": "P-6m2", "property": "Mössbauer parameters", "of": {"nucleus": "121Sb"}, "method": {"name": "r²SCAN", "program": "dft", "known_error": "In our tests its isomer shifts missed 16 measured ones by 0.5 mm/s on average, and its quadrupole couplings missed 83 measured ones of various elements, three of them Sb's, by 10% in the median."}, "notes": ["The parameters are for atoms at rest. Velocities are for the γ ray of 37.13 keV. The coupling is eQVzz, for the ground level's tabulated quadrupole moment Q of −543 mb (Stone, IAEA, INDC(NDS)-0833, 2021). A site's number counts its element's sites in the structure's order.", "The isomer shift is against InSb, from the density at the nucleus by a straight line that is fitted to the measured shifts of 16 sites. In our tests that line put InSb itself at +0.47 mm/s, and not at zero. How well it ranks similar crystals hasn't been tested.", "Spin–orbit coupling is left out, which can move the gradients at and beside Sb. In our tests it moved some heavy elements' by next to nothing, and Bi's in Bi₂Se₃ by over half."], "values": {"sites": {"Sb1": {"isomer_shift_mm_per_s": 2.84, "quadrupole_coupling_mm_per_s": 1.52, "Vzz_1e21_V_per_m2": -3.47, "asymmetry": 0, "Vzz_axis": "along c"}, "Sb2": {"isomer_shift_mm_per_s": 1.81, "quadrupole_coupling_mm_per_s": -4.5, "Vzz_1e21_V_per_m2": 10.3, "asymmetry": 0.72, "Vzz_axis": "at right angles to c"}}, "mean_isomer_shift_mm_per_s": 2.06}, "structure": {"cell": {"a": 7.576, "c": 4.083}, "sites": [["La", "1a", 0, 0, 0], ["Rh", "3j", 0.5349, 0.4651, 0], ["Rh", "3k", 0.2016, 0.7984, 0.5], ["Sb", "1c", "1/3", "2/3", 0], ["Sb", "3k", 0.8074, 0.1926, 0.5]], "relaxed_in": "r²SCAN", "starting_structure": "a calculated one from the Open Quantum Materials Database"}, "ground_state": {"method": "r²SCAN", "program": "dft", "energy_above_hull_meV_per_atom": 0, "magnetic_order": "none"}, "notes_on_the_results": {"notes": ["By Löwdin's projections, Sb1's valence shell holds 1.49 s and 3.28 p electrons, of which the p orbital along the axis of Vzz holds 1.12 electrons, and the two across it 1.08 each on average; Sb2's valence shell holds 1.50 s and 3.31 p electrons, of which the p orbital along the axis of Vzz holds 1.03 electrons, and the two across it 1.14 each on average. These counts move charge from anions to cations, so they compare only between sites with like neighbours, and to about 0.03 electron. In our tests an imbalance of under 0.2 electron followed the gradient poorly. In a few test crystals an s electron was worth about −19 mm/s of shift, and a p electron +1."]}, "run_times": {"this_property": ["r²SCAN single point with electric field gradients (11 atoms, 1,296 k-points): 17 s on 16 vCPUs (AMD EPYC).", "r²SCAN single point with electric field gradients (11 atoms, 588 k-points): 43 s on 4 vCPUs (AMD EPYC).", "r²SCAN single point (11 atoms, 588 k-points): 41 s on 4 vCPUs (AMD EPYC).", "Together these used 10 vCPU-minutes."]}}